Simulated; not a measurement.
{"formula": "NaMnI3", "space_group": "P2_1/m", "property": "relaxed structure and formation energy", "method": {"name": "r²SCAN+U+rVV10 (U = 1.7 eV on Mn)", "program": "our DFT code", "known_error": "On oxides and halides with a U in our tests, it missed measured formation enthalpies by 0.03 eV per atom and volumes by 2% on average. Its competing phases and elements may have used any of our builds. Put on one zero, their energies agreed within 0.13 meV per atom in nine of ten, but about one magnetic run in fifty ended in another state."}, "notes": ["A learned potential took the relaxation's first steps, and DFT finished it. No distortion of lower symmetry was looked for, except any that an order of spins or orbitals brings, so the crystal may be unstable against one.", "The values with spin–orbit coupling rest on a further run, with no atom moved and the spins started along c. All the others leave it out. In our tests on six compounds, our DFT code and VASP differed by 0.01 eV per atom on average in the coupling's effect on the formation energy.", "The hull is built from a list of measured and predicted phases of these elements, in the same method. Most of those were relaxed by a learned potential and then loosely by DFT, which in a few left the potential's cell as it was.", "The energies of the metals with a U, and of O₂, F₂ and Cl₂, each have a shift that is fitted to measured formation enthalpies.", "A label such as I1 counts that element's sites, in the structure's order.", "The formation energy is relative to bcc Na, Mn's fitted energy and solid I₂.", "Its gap is called direct or indirect in the zone of the magnetic cell, which is twice as large as the crystal's primitive cell and folds its bands.", "In our tests on five chlorides and bromides, the gap in r²SCAN with a U was up to 1.5 eV too narrow.", "With spin–orbit coupling a gap in r²SCAN+U+rVV10 is usually too narrow, so it needn't be nearer the real one than the gap without.", "r²SCAN+U+rVV10 can choose the wrong magnetic order, or give one to a crystal that really has none."], "caution": "Some of these results are doubtful; see the notes after them.", "values": {"formation_energy_eV_per_atom": -1.057, "energy_above_hull_meV_per_atom": 40, "band_gap_eV": 3.17, "gap_is_direct": true, "least_direct_gap_eV": 3.17, "density_g_per_cm3": 4.49, "volume_Å3_per_atom": 33.89, "magnetic_order": "antiferromagnetic", "kind_of_order_is_decided_in_this_method": true, "net_moment_μB_per_formula_unit": 0.0, "formation_energy_with_spin_orbit_eV_per_atom": -1.041, "band_gap_with_spin_orbit_eV": 2.93, "dimensions_of_bonding": 3, "is_polar": false, "nearest_neighbours_Å": {"Mn–I": 2.83, "Na–I": 3.07}, "neighbours": {"Na": "6 I at 3.07 to 3.26 Å [NaI₆ octahedron, angles 82 to 98°]", "Mn": "6 I at 2.83 to 3.02 Å [MnI₆ octahedron, angles 88 to 94°]", "I1": "1 Mn at 2.83 Å and 3 Na (2 at 3.07 and 1 at 3.14 Å)", "I2": "2 Mn at 3.02 Å and 3 Na (1 at 3.19 and 2 at 3.26 Å)", "I3": "3 Mn (1 at 2.90 and 2 at 2.92 Å)"}, "shortest_distances_of_other_pairs_Å": {"Na–Mn": 3.79}, "lowest_mixture_of_other_formulas": [{"formula": "MnI2", "space_group": "P-3m1", "share_of_atoms": 0.6, "formation_energy_eV_per_atom": -0.848, "structure_is_from": "the Materials Project"}, {"formula": "NaI", "space_group": "Fm-3m", "share_of_atoms": 0.4, "formation_energy_eV_per_atom": -1.472, "structure_is_from": "the Materials Project"}], "energy_above_that_mixture_meV_per_atom": 40}, "structure": {"cell": {"a": 7.603, "b": 4.278, "c": 10.696, "beta": 103.07}, "sites": [["Na", "2e", 0.2209, 0.25, 0.479], ["Mn", "2e", 0.3585, 0.25, 0.8424], ["I", "2e", -0.0007, 0.25, 0.6939], ["I", "2e", 0.5348, 0.25, 0.3256], ["I", "2e", 0.7262, 0.25, 0.9945]], "relaxed_in": "r²SCAN+U+rVV10 (U = 1.7 eV on Mn)", "before_relaxation": {"source": "a calculated one from the Alexandria database", "space_group": "P2_1/m", "cell": {"a": 8.023, "b": 4.332, "c": 10.689, "beta": 103.97}, "sites": [["Na", "2e", 0.2188, 0.25, 0.469], ["Mn", "2e", 0.3609, 0.25, 0.8407], ["I", "2e", 0.0186, 0.25, 0.6959], ["I", "2e", 0.5414, 0.25, 0.3276], ["I", "2e", 0.7094, 0.25, 0.9948]]}}, "notes_on_the_results": {"notes": ["Through its 6 I, Na shares a face with 1 Mn, edges with 6 Na, and corners with 6 Mn. Through its 6 I, Mn shares a face with 1 Na, edges with 4 Mn, and corners with 6 Na.", "Another structure of this formula, one built by analogy in space group R-3, lies 2 meV per atom below the crystal, which counts as a tie, and has nearly the same volume.", "Occupations of the d shells' natural orbitals, out of 1 for each spin, with U = 1.7 eV on Mn: Mn, majority 1.00 × 5 and minority 0.12, 0.10, 0.02 × 3.", "Its band edges weren't searched for again with spin–orbit coupling, so its gap with that may be too wide."]}, "run_times": {"relaxation_and_ground_state": ["The learned potential PET-OMat, first guess at the structure, which DFT may not use (10 atoms): 13 s on 4 vCPUs (AMD EPYC).", "Our DFT code, r²SCAN+U+rVV10 single point, 6 runs (10 atoms, spin-polarised): from 11 s to 24 s (both of those: 30 k-points, light settings) on 4 vCPUs (Intel Xeon), summing to 99 s.", "Our DFT code, r²SCAN+U+rVV10 single point, 10 runs (spin-polarised): from 4 s (20 atoms, 18 k-points, light settings) to 23 s (20 atoms, 60 k-points) on 16 vCPUs, summing to 2.0 min.", "Our DFT code, r²SCAN+U+rVV10 relaxation (10 atoms, 30 k-points, spin-polarised, 8 steps): 19 s on 16 vCPUs (Intel Xeon).", "Our DFT code, r²SCAN+U+rVV10 single point with band energies, 3 runs (20 atoms, spin-polarised): from 9 s (15 k-points, bands at 12 k-points) to 87 s (60 k-points, bands at 63 k-points) on 16 vCPUs, summing to 2.4 min.", "Our DFT code, r²SCAN+U+rVV10+SOC single point with band energies (20 atoms, 15 k-points, bands at 12 k-points): 91 s on 16 vCPUs (Intel Xeon).", "Together these used 1.8 vCPU-hours."]}}